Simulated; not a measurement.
{"formula": "SrCa5O6", "space_group": "C2/m", "property": "point defect", "of": {"defect": "Fe on Ca's site", "site": ["Ca", "4h", 0, 0.1683, 0.5]}, "method": {"name": "HSE06 supercell at one k-point, with the atoms held where r²SCAN left them after a search in PBEsol, and corrected for its size", "program": "VASP 6.6.1, with our DFT code for the band gap and the permittivities, and pydefect 0.10.1 for the correction", "known_error": "Twelve levels of V to Ni in five semiconductors, none an oxide or halide, lay 0.2 eV too near the valence band on average and up to 0.75."}, "notes": ["Where Fe has a partly filled d or f shell, its levels are less sure, since its structures and spins come from semilocal functionals, and a hybrid too can misplace such a shell.", "An electron that might trap itself beside it wasn't sought. Only the nearest neighbours are listed, so longer bonds may be left out.", "The remaining notes are on the crystal's structure and ground state.", "The gap in r²SCAN is typically 20 to 30% too narrow, by our tests."], "caution": "Some of these results are doubtful; see the notes after them.", "structure": {"cell": {"a": 5.954, "b": 10.314, "c": 5.949, "beta": 109.48}, "sites": [["Sr", "2a", 0, 0, 0], ["Ca", "2d", 0, 0.5, 0.5], ["Ca", "4g", 0, 0.3334, 0], ["Ca", "4h", 0, 0.1683, 0.5], ["O", "4i", 0.2582, 0, 0.7435], ["O", "8j", 0.2433, 0.3281, 0.7462]], "relaxed_in": "r²SCAN", "starting_structure": "a calculated one from the Alexandria database"}, "values": {"host_band_gap_eV": 5.19, "stable_charges": [2, 1, 0, -1], "transition_levels": [{"charges": "+2/+1", "above_valence_band_eV": 0.37, "below_conduction_band_eV": 4.82}, {"charges": "+1/0", "above_valence_band_eV": 2.34, "below_conduction_band_eV": 2.85}, {"charges": "0/-1", "above_valence_band_eV": 4.74, "below_conduction_band_eV": 0.46}]}, "ground_state": {"method": "r²SCAN", "program": "our DFT code", "energy_above_hull_meV_per_atom": 19, "magnetic_order": "none"}, "notes_on_the_results": {"notes": ["Charges from +4 to −2 were calculated, in a supercell of 60 atoms whose images lie 9.7 Å apart. There, at one mean-value k-point, away from Γ, VASP relaxed 42 defect structures with PBEsol, and then, with r²SCAN, the best at each charge that the defect held. A relaxation stops, often at its first step in the second functional, once it is predicted to gain under 4 meV more in the first or 8 meV in the second, and that gain is counted. One that runs out of steps may have up to 50 meV left. The size correction (after Kumagai and Oba) uses a static permittivity of 15.3 to 15.6 by axis. Of three sites it is on the one that is lowest at a charge of 0, by 0.02 and 0.04 eV in PBEsol. Its other charges were started only there, and on another site its levels may differ.", "VASP then ran HSE06 on seven of the defect's structures and on the perfect cell, with the atoms held. Those are the states that were stable in r²SCAN or might become so, with any other spin that lay lowest in PBEsol but that neither of the two could hold, and the hybrid hasn't tested any other charge. The valence-band top is the perfect cell's highest level, moved by r²SCAN's step from its k-point to the true top, and the gap of 5.2 eV is HSE06's by our DFT code.", "As the Fermi level rises through the gap, the defect's charge goes from +2 to +1, then 0, then −1. (+2/+1) lies 0.37 eV above the valence-band top and 4.82 eV below the conduction-band bottom. (+1/0) lies 2.34 eV above the valence-band top and 2.85 eV below the conduction-band bottom. (0/−1) lies 4.74 eV above the valence-band top and 0.46 eV below the conduction-band bottom.", "Counting from the valence-band top, the study from r²SCAN's energies, in the same gap, has (+3/+2) at 0.15 eV; (+2/+1) at 0.94 eV; (+1/0) at 2.67 eV; (0/−1) at 4.38 eV.", "At a charge of 0, with four unpaired electrons and 94% of the atoms' spin on one Fe, it has 5 O at 2.05 to 2.56 Å, where Ca had 6 O at 2.35 to 2.45 Å (of which 1 O is now 2.70 Å away). At a charge of −1, with three unpaired electrons and 95% of the atoms' spin on one Fe, it has 5 O at 2.20 to 2.58 Å, where Ca had 6 O at 2.35 to 2.45 Å (of which 1 O is now 2.71 Å away). At a charge of +1, with five unpaired electrons and 86% of the atoms' spin on one Fe, it has 4 O at 1.95 to 2.02 Å, where Ca had 6 O at 2.35 to 2.45 Å (of which 2 O are now 2.86 Å away), and lies 0.4 Å off the site. At a charge of +2, with four unpaired electrons and 92% of the atoms' spin on one Fe, it has 5 O at 1.90 to 2.13 Å, where Ca had 6 O at 2.35 to 2.45 Å (of which 1 O is now 2.78 Å away).", "In HSE06 some of the charge is in a band at a charge of +4 and −2, so those are left out.", "HSE06 often makes so wide a gap too narrow, by a few tenths of an eV or, in the widest, by over 2 eV, so levels may lie further from one edge or both than is given, and one just inside the true gap may be missed."]}, "run_times": {"this_property": ["Our DFT code, r²SCAN single point (12 atoms, 60 k-points): 9 s on 4 vCPUs (AMD EPYC).", "Our DFT code, HSE06 single point with band energies (12 atoms, 36 k-points, bands at 1 k-point): 34 s on 16 vCPUs (AMD EPYC).", "Our DFT code, r²SCAN single point with band energies (12 atoms, 5×5×5 k-mesh, bands at 4 k-points): 13 s on 4 vCPUs (AMD EPYC).", "Our DFT code, r²SCAN DFPT Γ-point phonons, permittivity and Born charges with their ground state (12 atoms, 60 k-points, further k-points of its own for the field's response): 26 s on 16 vCPUs (AMD EPYC).", "pydefect, finite-size charge corrections, 48 runs: 2 to 3 s each on 4 vCPUs, summing to 2.0 min.", "Its runs, timed or not, include those on the perfect crystal, and the semilocal search for the defect's structures."]}}